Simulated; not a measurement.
{"formula": "KNaFe2Cl8", "space_group": "C2/m", "property": "altermagnetism and spin splitting", "method": {"name": "r²SCAN+U+rVV10 (U = 2.5 eV on Fe)", "program": "dft", "known_error": "Its classing of a given order agreed with a second analysis for all 137 antiferromagnets in our tests, so it is as sure as the calculated order and structure."}, "notes": ["These values belong to the calculated collinear order, which may well not be the real one, and another order would have others.", "In the calculated order, spins are opposed in all of the Fe–Fe pairs at 4.85 Å and in none at 5.18 Å. The real crystal's pattern can be another.", "The remaining notes are on the crystal's structure and ground state.", "In our tests on five chlorides and bromides, the gap in r²SCAN with a U was up to 1.5 eV too narrow.", "r²SCAN+U+rVV10 can choose the wrong magnetic order, or give one to a crystal that really has none."], "values": {"is_altermagnet": false, "largest_spin_moment_within_a_sphere_μB": 3.9}, "structure": {"cell": {"a": 10.184, "b": 7.331, "c": 9.183, "beta": 96.62}, "sites": [["K", "2a", 0, 0, 0], ["Na", "2c", 0, 0, 0.5], ["Fe", "4i", 0.4003, 0, 0.7275], ["Cl", "4i", 0.2692, 0, 0.5205], ["Cl", "4i", 0.3068, 0, 0.9319], ["Cl", "8j", -0.027, 0.2523, 0.271]], "relaxed_in": "r²SCAN+U+rVV10 (U = 2.5 eV on Fe)", "starting_structure": "a calculated one from the Alexandria database"}, "ground_state": {"method": "r²SCAN+U+rVV10", "program": "dft", "energy_above_hull_meV_per_atom": 25, "magnetic_order": "antiferromagnetic"}, "notes_on_the_results": {"notes": ["It isn't an altermagnet, since a translation takes one spin's atoms to the other's, which makes the two spins' bands the same at every k-point. None of the orders that were searched is one."]}}